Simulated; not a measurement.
{"material": "amorphous As₅₀S₅₀", "nominal_atomic_percent": {"As": 50.0, "S": 50.0}, "how_its_cells_were_made": "A learned potential (a NEP) cooled 6 melts of about 100 atoms (starting temperature 1200 K) at 0.7 K/ps, under 0.3 GPa, and another, PET-MAD, annealed them. VASP, in r²SCAN+rVV10 without spin, then relaxed each glass's atoms and volume at 0 K. The melts were cooled under a load, which was chosen to bring six trial glasses near their measured densities. So fast a quench leaves more disorder than a real glass has, and the composition may really crystallise or unmix.", "cell": "Number 3 of 6. One cell's values scatter about the glass's.", "atoms_in_the_cell": {"As": 50, "S": 50}, "structure": {"method": "A learned potential's quench, last relaxed in r²SCAN+rVV10 by our DFT code.", "cubic_cell_side_angstrom": 13.838, "positions_angstrom": {"As": [[6.64, 7.68, 3.12], [0.22, 5.97, 2.02], [1.75, 3.16, 2.05], [5.72, 9.7, 11.89], [11.29, 8.75, 8.65], [0.95, 5.62, 10.03], [2.51, 1.88, 5.34], [12.95, 8.18, 12.81], [6.46, 1.86, 8.99], [2.52, 2.69, 13.56], [12.67, 1.25, 6.04], [1.8, 10.41, 1.55], [9.3, 10.02, 3.96], [3.81, 4.7, 13.06], [10.81, 5.41, 12.54], [11.78, 7.22, 3.87], [1.25, 2.48, 8.33], [0.77, 9.9, 9.64], [2.02, 10.11, 4.06], [7.88, 5.14, 10.19], [5.67, 7.96, 7.67], [7.23, 0.09, 1.89], [10.99, 8.36, 0.61], [4.03, 8.04, 1.08], [8.16, 8.59, 9.82], [9.42, 2.23, 5.75], [11.64, 4.75, 4.37], [4.66, 4.94, 7.52], [8.89, 13.83, 13.68], [3.05, 11.88, 10.27], [9.62, 4.79, 5.78], [12.48, 5.57, 7.71], [2.97, 12.55, 2.0], [12.99, 12.16, 3.08], [0.98, 0.03, 2.74], [6.21, 6.85, 0.79], [5.94, 2.77, 5.56], [7.84, 2.67, 3.87], [6.41, 12.14, 12.24], [4.33, 1.27, 0.58], [3.65, 7.12, 4.99], [6.1, 2.0, 12.74], [8.2, 0.27, 9.95], [5.33, 4.57, 1.24], [6.33, 12.06, 4.16], [9.91, 8.01, 5.34], [9.24, 7.36, 13.02], [13.72, 2.07, 11.68], [11.39, 13.74, 8.65], [12.01, 13.35, 12.62]], "S": [[8.84, 6.66, 8.81], [7.1, 3.47, 0.29], [3.41, 13.18, 13.68], [6.58, 1.04, 6.9], [9.71, 8.9, 11.47], [10.9, 13.57, 0.78], [4.93, 9.2, 2.83], [1.95, 11.41, 8.36], [3.07, 1.32, 7.47], [6.44, 11.8, 1.87], [6.19, 6.21, 6.33], [0.73, 7.0, 0.02], [2.85, 5.35, 6.22], [12.23, 12.95, 6.71], [7.4, 10.31, 5.15], [13.51, 10.97, 1.23], [8.52, 11.7, 12.98], [0.18, 0.42, 13.22], [4.44, 9.98, 10.06], [11.48, 1.47, 11.57], [12.47, 10.59, 9.33], [13.3, 4.48, 5.88], [11.6, 2.08, 7.86], [0.92, 0.92, 9.96], [11.11, 1.65, 4.37], [2.51, 4.05, 9.43], [13.08, 4.21, 9.49], [1.7, 13.63, 4.88], [3.88, 8.78, 6.53], [13.5, 3.8, 1.47], [9.76, 4.14, 11.02], [4.61, 6.59, 9.15], [1.55, 7.91, 4.32], [8.11, 13.48, 3.96], [1.25, 11.17, 11.47], [9.32, 9.9, 8.44], [11.04, 6.45, 1.82], [13.78, 10.78, 4.62], [6.69, 12.42, 9.98], [8.38, 4.89, 3.86], [8.38, 8.83, 2.25], [2.41, 5.33, 2.36], [0.4, 6.9, 8.19], [5.0, 3.54, 11.54], [3.94, 9.55, 13.24], [4.52, 1.61, 4.26], [12.21, 6.7, 11.3], [7.81, 3.64, 8.48], [9.21, 13.39, 8.08], [11.76, 8.82, 6.39]]}}, "density": {"method": "The volume that VASP's r²SCAN+rVV10 gave after the learned potential's quench.", "known_error": "It was about 4% under the measured density in 32 chalcogenide glasses and films.", "g_per_cm3": 3.35}, "thermal_conductivity": {"method": "Calculated by the harmonic theory of Allen and Feldman, in r²SCAN+rVV10 without spin, by our plane-wave PAW DFT code. That relaxed the cell's atoms again at its volume, to 0.003 eV/Å, and found its force constants by perturbation theory, at 300 eV and Γ. They were interpolated to 4×4×4 wavevectors, with the long-ranged forces of the Born charges. A mode's diffusivity sums its couplings to the others by the heat flux, and we gave that sum's delta function a Gaussian's standard deviation of 0.56 meV, which is four spacings of the lower half of the modes. The modes have Bose–Einstein statistics, and the structure is frozen at every temperature. Anharmonicity, the long free paths of sound waves, any electrons' heat and a film's interfaces are left out.", "known_error": "It usually reads low, and it failed its check on changes. For about 35 chalcogenide glasses and films at room temperature, it gave a median of about 0.75 of the measured value, and 0.6 to 1.15 for eight in ten. Most bulk selenides read about 0.7, as did Ge₂Sb₂Te₅, the best-measured film, while one laboratory's films and two Te-rich glasses mostly read high. It followed the changes among bulk Ge–Ga–Se glasses, but among like tellurides it did worse than assuming none. Other temperatures are unchecked, and many such glasses soften or crystallise below 600 K.", "at_300_k_w_per_m_k": 0.183, "along_x_y_and_z_at_300_k_w_per_m_k": [0.198, 0.173, 0.177], "by_temperature_w_per_m_k": {"100 K": 0.152, "150 K": 0.167, "200 K": 0.175, "250 K": 0.18, "300 K": 0.183, "400 K": 0.186, "500 K": 0.187, "600 K": 0.188}}, "dielectric_response": {"method": "Perturbation theory in r²SCAN+rVV10 by our DFT code, on one shifted k-point, with the ions' part from the harmonic modes at Γ. One soft mode can dominate that part in a cell.", "known_error": "These weren't checked against measurements, and defect levels in a quenched cell's gap can inflate them. In 99 chalcogenide cells the electronic constant was a median 6% above that of a method in VASP, and the static one 9%.", "electronic_dielectric_constant": 7.0, "static_dielectric_constant": 9.21, "mean_born_charges_e": {"As": 1.33, "S": -1.33}}, "run_times": ["r²SCAN+rVV10 relaxation, perturbation theory with a field and Allen–Feldman sums in our DFT code (100 atoms): 769 s on 16 vCPUs (AMD EPYC)."]}